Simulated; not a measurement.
{"formula": "NiRh4", "space_group": "Immm", "property": "magnetic ground state among collinear orders", "method": {"name": "r²SCAN", "program": "dft", "known_error": "On metals of V to Ni other than oxides and halides in our tests, it told rightly whether a magnet has a net moment or is an antiferromagnet in 82 of 96, made strong magnets' net moments 14% too large on average, and gave moments to 13 of 22 that have no magnetic order. Its competing phases and elements may have used any of our builds. Put on one zero, their energies agreed within 0.13 meV per atom in nine of ten, but about one magnetic run in fifty ended in another state."}, "notes": ["The moments are spins alone, and a site's is that within a sphere whose radius is about 0.4 of its atom's shortest bond.", "A label such as Rh1 counts that element's sites, in the structure's order.", "The polarisation is averaged over about 0.1 eV.", "Moments that are too large can reverse the polarisation's sign, as they do in iron.", "Another structure of this formula, one from Alexandria in space group I4/m, lies 5 meV per atom below the crystal.", "In our tests r²SCAN made most magnetic metals' net moments too large, a few by over half. A weak moment can be several times too large, and even a large one may not be real."], "caution": "Some of these results are doubtful; see the notes after them.", "structure": {"cell": {"a": 2.67, "b": 3.741, "c": 13.24}, "sites": [["Ni", "2a", 0, 0, 0], ["Rh", "4i", 0, 0, 0.1977], ["Rh", "4i", 0, 0, 0.4032]], "relaxed_in": "r²SCAN", "starting_structure": "a calculated one from the Alexandria database"}, "values": {"magnetic_order": "ferromagnetic", "kind_of_order_is_decided_in_this_method": true, "net_moment_μB_per_formula_unit": 1.9, "magnetisation_T": 0.34, "site_moments_μB": {"Ni": 0.9, "Rh1": 0.14, "Rh2": 0.4}, "spin_polarisation_at_fermi_level_percent": 0, "list_of_orders": [{"order": "parallel spins", "energy_meV_per_magnetic_atom": 0}, {"order": "spins opposed in none of the Ni–Ni pairs at 2.67 Å, none at 3.74 Å and all of the Rh2–Rh2 pairs at 4.66 Å", "energy_meV_per_magnetic_atom": 3.6}, {"order": "spins opposed in all of the Ni–Ni pairs at 2.67 Å and all at 3.74 Å (0.7 μB on Ni and no moment on Rh)", "energy_meV_per_magnetic_atom": 25}]}, "ground_state": {"method": "r²SCAN", "program": "dft", "energy_above_hull_meV_per_atom": 30}, "notes_on_the_results": {"notes": ["By their coarse meshes of k-points, the list's energies can be several meV off.", "This is the lowest state found from 14 collinear starts. The list's distances and energies, per Ni, are from rougher runs with fewer k-points, on the structure relaxed from parallel spins. With the two compared states relaxed and with the full k-points, the best other state lies 7.4 meV per Ni higher. The list leaves out further states, from +26 up."]}}